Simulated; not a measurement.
{"formula": "Pa2O4F", "space_group": "R-3m", "property": "relaxed structure and formation energy", "method": {"name": "r²SCAN", "program": "dft", "known_error": "On compounds of Pa to Cm in our tests, with or without rVV10, it missed over 50 measured formation enthalpies by 0.07 to 0.08 eV per atom and 147 volumes by 2.2% on average. Its competing phases and elements may have used any of our builds. Put on one zero, their energies agreed within 0.13 meV per atom in nine of ten, but about one magnetic run in fifty ended in another state."}, "notes": ["A learned potential took the relaxation's first steps, and DFT finished it. No distortion of lower symmetry was looked for, except any that an order of spins or orbitals brings, so the crystal may be unstable against one.", "The values with spin–orbit coupling rest on a further run, with no atom moved and the spins started along c. All the others leave it out. With Pa to Cm we haven't tested the coupling's effect on the formation energy against measurement, and it can differ much between functionals and between programs.", "The hull is built from a list of measured and predicted phases of these elements, in the same method. Most of those were relaxed by a learned potential and then loosely by DFT, which in a few left the potential's cell as it was.", "In our tests the cohesive energies of Th to Cm missed by up to 1 eV per atom.", "The states at the Fermi level are averaged over about 0.1 eV.", "A label such as O1 counts that element's sites, in the structure's order.", "The formation energy is relative to tetragonal Pa, O₂ molecules and F₂ molecules.", "Our list of phases has no other structure of this formula, so none was compared.", "Few compounds of Pa have been made, so a missing competing phase is likelier than usual.", "A partly filled 5f shell has several states in r²SCAN, and a calculation can end in one that is up to 0.1 eV per atom above the lowest, with another gap and another ranking of the magnetic orders.", "The moments on protactinium are the spins alone, without the orbital moment, which opposes the spin and is usually as large or larger. The real moments on protactinium, and their order, may be quite different, or they may vanish.", "Protactinium has no stable isotope, so this crystal is radioactive.", "r²SCAN can give a metal moments that are too large, or that the real one lacks, and can choose the wrong order."], "caution": "Some of these results are doubtful; see the notes after them.", "structure": {"cell": {"a": 3.822, "c": 23.383}, "sites": [["Pa", "6c", 0, 0, 0.0983], ["O", "6c", 0, 0, 0.1988], ["O", "6c", 0, 0, 0.4082], ["F", "3a", 0, 0, 0]], "relaxed_in": "r²SCAN", "before_relaxation": {"source": "a calculated one from the Alexandria database", "space_group": "R-3m", "cell": {"a": 3.828, "c": 23.539}, "sites": [["Pa", "6c", 0, 0, 0.0984], ["O", "6c", 0, 0, 0.1988], ["O", "6c", 0, 0, 0.4082], ["F", "3a", 0, 0, 0]]}}, "values": {"formation_energy_eV_per_atom": -3.905, "energy_above_hull_meV_per_atom": 0, "cohesive_energy_eV_per_atom": 7.48, "band_gap_eV": 0.0, "states_at_fermi_level_per_eV_per_atom": 0.39, "unenhanced_sommerfeld_coefficient_mJ_per_K2_per_mol_of_atoms": 0.92, "density_g_per_cm3": 9.18, "volume_Å3_per_atom": 14.09, "magnetic_order": "ferromagnetic", "kind_of_order_is_decided_in_this_method": false, "net_moment_μB_per_formula_unit": 1.0, "formation_energy_with_spin_orbit_eV_per_atom": -3.93, "band_gap_with_spin_orbit_eV": 0.0, "states_at_fermi_level_with_spin_orbit_per_eV_per_atom": 0.67, "dimensions_of_bonding": 3, "is_polar": false, "nearest_neighbours_Å": {"Pa–O": 2.27, "Pa–F": 2.3}, "neighbours": {"Pa": "7 O (3 at 2.27, 1 at 2.35 and 3 at 2.36 Å) and 1 F at 2.30 Å [PaO₇F cube]", "O1": "4 Pa (1 at 2.35 and 3 at 2.36 Å)", "O2": "3 Pa at 2.27 Å", "F": "2 Pa at 2.30 Å (180° apart)"}, "shortest_distances_of_other_pairs_Å": {"Pa–Pa": 3.82}, "lowest_mixture_of_other_formulas": [{"formula": "Pa3O7F", "space_group": "Cmmm", "share_of_atoms": 0.524, "formation_energy_eV_per_atom": -3.89, "structure_is_from": "Alexandria"}, {"formula": "PaO2", "space_group": "Fm-3m", "share_of_atoms": 0.357, "formation_energy_eV_per_atom": -3.833, "structure_is_from": "the Materials Project"}, {"formula": "PaF4", "space_group": "P2_1/c", "share_of_atoms": 0.119, "formation_energy_eV_per_atom": -4.138, "structure_is_by_analogy": true}], "energy_above_that_mixture_meV_per_atom": -6}, "notes_on_the_results": {"notes": ["Through its 7 O and 1 F, Pa shares edges with 9 Pa, and a corner with 1 Pa.", "The relaxed crystal is itself among the listed phases, one from Alexandria.", "The magnetic order is undecided, since the lowest states are too close to rank with confidence.", "A distortion to a lower symmetry strains the crystal by up to 1.1% and shifts atoms by up to 0.02 Å, which is averaged out in the structure that is given. Before that averaging, Pa has 7 O at 2.25 to 2.37 Å.", "r²SCAN puts the filled 5f levels of protactinium too high and the empty ones too low, which can close a gap, and then makes its magnetic order unreliable. Such salts are usually insulators, so the real crystal may well have a gap.", "Spin–orbit coupling's change in the states at the Fermi level is so large that it may come from a sharp peak in the density of states, and is then unreliable."]}, "run_times": {"relaxation_and_ground_state": ["The learned potential PET-MAD, first guess at the structure, which DFT may not use (7 atoms): 17 s on 4 vCPUs (Intel Xeon).", "r²SCAN single point, 8 runs (spin-polarised): from 11 s (7 atoms, 392 k-points, light settings) to 30 s (7 atoms, 338 k-points, light settings) on 4 vCPUs (AMD EPYC), summing to 2.5 min.", "r²SCAN single point, 2 runs (7 atoms, spin-polarised): 20 s (1,323 k-points) and 26 s (1,600 k-points) on 16 vCPUs (AMD EPYC).", "r²SCAN relaxation (7 atoms, 400 k-points, spin-polarised, 7 steps): 31 s on 16 vCPUs (AMD EPYC).", "r²SCAN single point, 9 runs (7 atoms, light settings): from 5 s (338 k-points) to 25 s (300 k-points, spin-polarised) on 4 vCPUs (AMD EPYC), summing to 2.0 min.", "r²SCAN single point, 11 runs (spin-polarised): from 7 s (14 atoms, 196 k-points, light settings) to 26 s (14 atoms, 800 k-points) on 16 vCPUs (AMD EPYC), summing to 2.2 min.", "r²SCAN relaxation, 3 runs (spin-polarised): from 18 s (7 atoms, 400 k-points, 7 steps) to 23 s (7 atoms, 980 k-points, 5 steps) on 16 vCPUs (AMD EPYC), summing to 62 s.", "r²SCAN single point with band energies, 2 runs (7 atoms, 980 k-points, spin-polarised): 15 s (bands at 36 k-points) and 19 s (bands at 624 k-points) on 16 vCPUs (AMD EPYC).", "r²SCAN single point with density of states (7 atoms, 200 k-points, 1,600-point k-mesh for the density of states, spin-polarised): 17 s on 16 vCPUs (AMD EPYC).", "r²SCAN+SOC single point with density of states (7 atoms, 200 k-points, 1,600-point k-mesh for the density of states): 34 s on 16 vCPUs (AMD EPYC).", "Together these used 1.9 vCPU-hours."]}}